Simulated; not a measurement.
{"formula": "Sr2PaScBi4", "space_group": "P2/m", "property": "relaxed structure and formation energy", "method": {"name": "r²SCAN+rVV10", "program": "dft", "known_error": "On compounds of Pa to Cm in our tests, with or without rVV10, it missed over 50 measured formation enthalpies by 0.07 to 0.08 eV per atom and 147 volumes by 2.2% on average. Its competing phases and elements may have used any of our builds. Put on one zero, their energies agreed within 0.13 meV per atom in nine of ten, but about one magnetic run in fifty ended in another state."}, "notes": ["A learned potential took the relaxation's first steps, and DFT finished it. No distortion of lower symmetry was looked for, except any that an order of spins or orbitals brings, so the crystal may be unstable against one.", "The values with spin–orbit coupling rest on a further run, with no atom moved. All the others leave it out. With Pa to Cm we haven't tested the coupling's effect on the formation energy against measurement, and it can differ much between functionals and between programs.", "The hull is built from a list of measured and predicted phases of these elements, in the same method. Most of those were relaxed by a learned potential and then loosely by DFT, which in a few left the potential's cell as it was.", "In our tests the cohesive energies of 22 transition metals missed by 0.4 eV per atom on average, and a compound carries its elements' errors in proportion.", "In our tests the cohesive energies of Th to Cm missed by up to 1 eV per atom.", "Without spin–orbit coupling, which lowers free atoms of Tl, Pb, Bi and Po, the cohesive energy is too high.", "A label such as Sr1 counts that element's sites, in the structure's order.", "Our list of phases has no other structure of this formula, so none was compared.", "Few compounds of Pa have been made, so a missing competing phase is likelier than usual.", "Protactinium has no stable isotope, so this crystal is radioactive.", "Its two gaps alone don't show whether spin–orbit coupling has inverted the bands.", "Without spin–orbit coupling, the gap in r²SCAN+rVV10 of a compound of Pb, Bi or Po can be far wider than the real one, as it is in PbTe and Bi₂Te₃.", "With spin–orbit coupling a gap in r²SCAN+rVV10 is usually too narrow, unless the bands are inverted, so it needn't be nearer the real one than the gap without."], "caution": "Some of these results are doubtful; see the notes after them.", "values": {"formation_energy_eV_per_atom": -0.832, "energy_above_hull_meV_per_atom": 19, "cohesive_energy_eV_per_atom": 3.98, "band_gap_eV": 0.45, "gap_is_direct": true, "least_direct_gap_eV": 0.45, "density_g_per_cm3": 7.94, "volume_Å3_per_atom": 33.64, "magnetic_order": "none", "formation_energy_with_spin_orbit_eV_per_atom": -0.843, "band_gap_with_spin_orbit_eV": 0.13, "least_direct_gap_with_spin_orbit_eV": 0.13, "dimensions_of_bonding": 3, "is_polar": false, "nearest_neighbours_Å": {"Sc–Bi": 3.06, "Pa–Bi": 3.09, "Sr–Bi": 3.36}, "neighbours": {"Sr1": "6 Bi (2 at 3.38 and 4 at 3.40 Å) [octahedron, angles 84 to 96°]", "Sr2": "6 Bi at 3.36 Å [octahedron, angles 83 to 97°]", "Pa": "6 Bi (2 at 3.09 and 4 at 3.12 Å) [octahedron, angles 86 to 94°]", "Sc": "6 Bi (2 at 3.06 and 4 at 3.08 Å) [octahedron, angles 85 to 95°]", "Bi1": "1 Sc at 3.06 Å, 2 Pa at 3.12 Å and 3 Sr (2 at 3.36 and 1 at 3.38 Å)", "Bi2": "2 Sc at 3.08 Å, 1 Pa at 3.09 Å and 3 Sr (1 at 3.36 and 2 at 3.40 Å)"}, "lowest_mixture_of_other_formulas": [{"formula": "Sr2PaBi3", "space_group": "Fddd", "share_of_atoms": 0.75, "formation_energy_eV_per_atom": -0.846, "structure_is_from": "Alexandria"}, {"formula": "ScBi", "space_group": "P6_3/mmc", "share_of_atoms": 0.25, "formation_energy_eV_per_atom": -0.864, "structure_is_from": "our own calculations"}], "energy_above_that_mixture_meV_per_atom": 19}, "structure": {"cell": {"a": 7.745, "b": 4.55, "c": 8.072, "beta": 108.93}, "sites": [["Sr", "1a", 0, 0, 0], ["Sr", "1e", 0.5, 0.5, 0], ["Pa", "1f", 0, 0.5, 0.5], ["Sc", "1g", 0.5, 0, 0.5], ["Bi", "2m", 0.2443, 0, 0.7206], ["Bi", "2n", 0.2638, 0.5, 0.2835]], "relaxed_in": "r²SCAN+rVV10", "before_relaxation": {"source": "a calculated one from the Alexandria database", "space_group": "P2/m", "cell": {"a": 7.811, "b": 4.591, "c": 8.153, "beta": 108.92}, "sites": [["Sr", "1a", 0, 0, 0], ["Sr", "1e", 0.5, 0.5, 0], ["Pa", "1f", 0, 0.5, 0.5], ["Sc", "1g", 0.5, 0, 0.5], ["Bi", "2m", 0.2439, 0, 0.7194], ["Bi", "2n", 0.2642, 0.5, 0.2848]]}}, "notes_on_the_results": {"notes": ["With a gap as narrow as this crystal's, r²SCAN+rVV10 can put the wrong valley lowest, as it does in Ge.", "The formation energy is relative to fcc Sr (ferromagnetic in r²SCAN+rVV10, unlike the real metal; the moments lower that metal by about 8 meV per Sr atom), tetragonal Pa, hcp Sc (ferromagnetic in r²SCAN+rVV10, unlike the real metal; the moments lower that metal by about 40 meV per Sc atom) and rhombohedral Bi.", "No moments survive from a start with parallel spins.", "The band gap is direct, at Γ."]}, "run_times": {"relaxation_and_ground_state": ["The learned potential PET-MAD, first guess at the structure, which DFT may not use (8 atoms): 13 s on 4 vCPUs (Intel Xeon).", "r²SCAN+rVV10 single point, 3 runs (8 atoms): from 16 s (50 k-points) to 29 s (144 k-points) on 4 vCPUs (Intel Xeon), summing to 73 s.", "r²SCAN+rVV10 single point (8 atoms, 192 k-points): 16 s on 16 vCPUs (Intel Xeon).", "r²SCAN+rVV10 relaxation (8 atoms, 72 k-points, 5 steps): 7 s on 16 vCPUs (AMD EPYC).", "r²SCAN+rVV10 single point with band energies (8 atoms, 96 k-points, bands at 162 k-points): 19 s on 16 vCPUs (Intel Xeon).", "r²SCAN+rVV10 single point with band energies (8 atoms, 96 k-points, bands at 5 k-points): 24 s on 4 vCPUs (Intel Xeon).", "r²SCAN+rVV10+SOC single point with band energies, 2 runs (8 atoms, 50 k-points): 18 s (bands at 10 k-points) and 26 s (with a search for the band edges over many further k-points) on 16 vCPUs (Intel Xeon).", "Together these used 30 vCPU-minutes."]}}